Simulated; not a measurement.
{"material": "amorphous SiO₂/largely crystalline HfO₂ with an oxide layer of 50% Mg and 50% Sc, at 10.9×10¹⁴ cations/cm²", "family": "thinner and thicker dipole layers between amorphous silica and largely crystalline hafnia", "design": {"dopant": "Sc", "codopant": "Mg", "share": 50, "cations": 12}, "added_cations_1e14_per_cm2": {"Mg": 5.44, "Sc": 5.44}, "method": "Learned potentials made this structure. NEP89 quenched the two films, and PET-MAD relaxed them, and then, with every mass set to 25 u, melted the middle of the stack at 5000 K, held it at 3200 K for 4.5 ps, cooled it to 1400 K in 9 ps and then to 100 K, and relaxed it. r²SCAN at 500 eV (PAW, Γ point, dipole correction) then relaxed it for up to 12 steps, towards 0.12 eV/Å. Atoms tagged 0 stayed where the potentials put them, and those tagged 2 moved as one body. The undoped stacks' and crystalline oxides' values were calculated beforehand in the DFT code, with the same PAW files. A threshold shift is the vacuum step of a blank, which is the same stack with a layer of HfO₂, less this stack's. The blank's layer has as many cations as this one. What HSE06 adds to the blank is taken from a blank with eight. No cell was tested for whether bonds still join the silica to the hafnia.", "check_against_measurements": "At this dose the method failed its check. With La, Al and Y, mean shifts from the blank were 0.37 V off, where predicting no shift gives 0.29, though the three came out in the measured order. From the stack with no layer, which wasn't the check's zero, they were 0.20 V off. The measured values were interpolated or scaled from other doses, and the other elements and quantities are unchecked at this one. Measured with Mg alone, in other stacks: −0.2 V (Ritzenthaler et al., ICICDT 2015) and −0.5 V (Sato et al., VLSI Symposium 2008), both at unknown doses. Measured with Sc alone, in other stacks: −0.05 V for a whole film of its oxide, with fixed charge taken out (Adachi et al., ECS Transactions 11(4), 157, 2007).", "limits": "There is no silicon channel, gate metal or fixed charge, and the layer was put at the interface by hand. The potentials have no explicit long-range electrostatics. PET-MAD's energies favour large dipoles more than r²SCAN's do, so it probably exaggerates differences between layers. The slab's free faces can set its gap. The melt's height is fixed by an assumed volume for each oxide, which the added thickness mostly repeats.", "note": "This is one small glass. Its step scatters from glass to glass by 0.6 to 1.2 V, depending on the layer, so only the mean of many is a prediction. A state's shares are as the DFT code divides it among the atoms, and another division would give other shares.", "zero_of_the_shifts": "The blank only adds HfO₂ to HfO₂, which should shift nothing, yet its vacuum step lies 0.41 ± 0.05 V from that of the stack with no layer, for an unknown cause. So the zero of these shifts is unsure by about that much, and those from the blank were mostly more negative than the measured ones.", "threshold_shift_of_all_cells_V": {"mean": -0.558, "standard_error": 0.078, "cells": 127, "mean_from_the_stack_with_no_layer": -0.146}, "r2SCAN": {"vacuum_step_hafnia_less_silica_eV": -1.883, "slab_gap_eV": 3.638, "highest_filled_state_shares": {"O": 0.94, "Si": 0.04, "Hf": 0.0, "Sc": 0.0, "Mg": 0.02}, "lowest_empty_state_shares": {"O": 0.39, "Si": 0.0, "Hf": 0.6, "Sc": 0.01, "Mg": 0.0}, "threshold_shift_V": 0.169, "largest_force_left_eV_per_angstrom": 0.114, "dopants": {"Mg": {"effective_coordination_number": 4.5, "oxygen_bond_angstrom": 2.049, "share_of_its_oxygens_on_Si": 0.38, "share_of_its_oxygens_on_Hf": 0.65}, "Sc": {"effective_coordination_number": 4.8, "oxygen_bond_angstrom": 2.069, "share_of_its_oxygens_on_Si": 0.4, "share_of_its_oxygens_on_Hf": 0.6}}, "Si_O_Si_bridges": 39, "oxygens_on_one_Si": 18, "O_O_bonds": 0}, "structure_from_the_learned_potentials": {"cell_angstrom": [10.5, 10.5, 29.0], "elements": "O Si Si O O Si Si O O Si O O O O O O Si Si O O O O O Si O O O O O Si O O Si Si Si O O O O O Si O Si O O Si O Si O O O O O O Si Si Si O Si O Si O O O O O Si Si Si O O O O O O O Hf O O Hf Hf O Hf O Hf O O Hf O O O Hf O O Hf O Hf O O Hf O O O O Hf O O O Hf Hf O O O Hf O Hf O Hf O O O Hf O Hf O Hf O O O Hf O O Hf O O Hf O Hf O O O Hf O O O O Sc Sc Mg O Sc O O Mg O O O O Mg Mg Mg O Mg O O O Sc O Sc Sc O", "tags": "011101101001001000001100111100000101100011010011010001100011010011011000122121121211212112122221111211222212211222212111211221121211122122112122111111111111111111111111111", "positions_angstrom": [[3.617, 1.126, 7.242], [1.62, 1.247, 10.607], [8.046, 0.507, 11.946], [8.551, 0.849, 10.411], [2.63, 7.328, 5.415], [3.683, 2.655, 13.843], [9.922, 5.28, 13.927], [6.095, 4.151, 5.652], [2.926, 4.073, 14.22], [1.507, 3.139, 6.038], [9.418, 0.23, 5.869], [1.948, 8.389, 9.765], [2.141, 4.634, 5.799], [0.182, 6.115, 5.861], [5.985, 2.972, 10.112], [10.441, 2.784, 5.706], [6.279, 2.517, 5.843], [1.749, 6.162, 6.191], [7.219, 9.412, 6.721], [8.988, 1.961, 7.792], [1.083, 2.327, 11.667], [9.026, 1.154, 13.109], [2.459, 2.173, 5.142], [8.832, 9.543, 6.822], [4.866, 2.262, 14.923], [4.288, 8.574, 10.896], [10.127, 7.516, 10.91], [9.568, 7.863, 16.429], [9.32, 8.074, 6.426], [2.61, 7.685, 8.511], [4.846, 8.746, 6.182], [6.202, 2.205, 7.442], [6.778, 5.261, 6.643], [0.413, 7.489, 12.332], [9.443, 6.507, 6.797], [0.454, 1.02, 9.507], [6.536, 1.157, 11.99], [1.699, 2.822, 7.633], [9.465, 6.393, 8.429], [7.808, 2.2, 5.391], [8.632, 7.067, 17.535], [6.058, 6.675, 10.727], [3.26, 8.761, 5.959], [10.291, 8.232, 13.624], [5.09, 1.649, 5.126], [9.194, 1.832, 6.167], [2.915, 1.7, 9.758], [2.669, 8.882, 11.11], [9.324, 9.931, 8.32], [8.768, 5.301, 10.847], [3.969, 6.852, 8.825], [2.619, 8.9, 7.436], [6.53, 4.688, 8.143], [2.156, 10.397, 11.393], [5.895, 2.617, 11.708], [3.077, 2.262, 8.269], [6.088, 8.315, 7.088], [6.265, 6.781, 6.598], [9.921, 6.106, 9.973], [0.718, 5.198, 10.055], [3.602, 1.123, 5.611], [8.361, 5.73, 13.802], [8.343, 5.433, 6.298], [1.749, 6.509, 7.799], [0.43, 5.89, 12.768], [4.4, 2.729, 12.355], [5.746, 3.326, 8.52], [9.421, 0.879, 9.02], [5.104, 7.54, 9.81], [5.972, 8.356, 8.721], [3.092, 10.142, 5.108], [4.138, 3.494, 8.369], [3.819, 0.085, 16.519], [0.246, 7.951, 21.868], [0.294, 9.703, 23.823], [1.376, 0.902, 18.145], [1.66, 9.701, 22.348], [4.968, 6.537, 18.6], [3.926, 1.417, 18.823], [6.909, 2.694, 22.366], [4.039, 5.249, 17.393], [5.498, 0.949, 21.878], [0.034, 0.792, 16.562], [5.647, 6.511, 13.344], [9.501, 4.445, 23.458], [6.789, 6.161, 20.306], [8.353, 9.698, 23.888], [0.043, 4.603, 19.607], [5.038, 5.689, 15.784], [8.02, 4.444, 22.08], [8.811, 10.422, 16.116], [6.909, 6.195, 22.366], [3.096, 9.699, 23.882], [8.355, 6.198, 23.888], [1.66, 2.7, 22.345], [6.526, 1.082, 17.915], [6.018, 7.927, 19.586], [6.91, 9.786, 20.211], [8.725, 4.039, 19.117], [6.912, 9.696, 22.362], [9.681, 9.549, 19.325], [9.706, 6.631, 18.735], [5.539, 2.694, 23.839], [5.493, 4.444, 21.88], [1.659, 6.201, 22.348], [2.775, 7.951, 22.064], [5.861, 3.684, 17.787], [8.023, 7.946, 22.075], [9.499, 7.947, 23.458], [5.703, 4.495, 19.768], [4.576, 9.401, 19.297], [5.495, 7.94, 21.879], [8.354, 2.694, 23.892], [9.501, 0.948, 23.457], [5.54, 6.193, 23.839], [3.056, 9.977, 14.764], [0.243, 4.45, 21.867], [4.784, 1.935, 16.863], [7.786, 9.483, 12.478], [2.354, 5.936, 16.621], [0.296, 2.7, 23.824], [5.586, 0.777, 19.776], [2.6, 1.387, 13.937], [4.242, 4.448, 23.46], [5.538, 9.697, 23.829], [1.132, 7.556, 16.065], [3.817, 4.316, 19.359], [2.777, 0.949, 22.062], [1.606, 9.772, 20.2], [4.242, 7.947, 23.46], [6.484, 2.641, 20.219], [9.958, 3.722, 13.434], [0.156, 0.802, 19.761], [2.773, 4.453, 22.064], [0.295, 6.198, 23.825], [0.502, 8.007, 19.633], [0.248, 0.954, 21.866], [4.243, 0.947, 23.459], [3.275, 3.287, 16.936], [1.093, 2.71, 20.22], [8.026, 0.947, 22.072], [7.828, 2.882, 17.755], [3.096, 2.7, 23.875], [3.096, 6.201, 23.879], [0.934, 4.014, 17.977], [1.64, 8.286, 17.946], [5.971, 8.498, 12.987], [6.83, 6.316, 15.146], [8.117, 10.085, 18.075], [1.268, 6.199, 20.229], [7.158, 5.549, 11.951], [7.509, 8.144, 18.163], [7.83, 5.874, 16.855], [0.287, 4.132, 11.535], [0.212, 5.602, 15.309], [2.733, 7.901, 14.896], [7.045, 8.263, 14.761], [1.998, 7.947, 12.253], [2.487, 2.871, 18.79], [8.187, 2.829, 13.949], [0.551, 1.965, 13.507], [1.098, 9.804, 15.678], [3.808, 6.113, 14.313], [6.876, 3.629, 12.545], [9.287, 1.408, 18.298], [0.533, 2.303, 15.477], [1.476, 4.066, 16.031], [4.53, 9.585, 13.596], [8.752, 9.178, 14.536], [2.903, 9.98, 18.375], [8.096, 2.957, 15.886]]}, "structure_after_r2SCAN": {"cell_angstrom": [10.5, 10.5, 29.0], "elements": "O Si Si O O Si Si O O Si O O O O O O Si Si O O O O O Si O O O O O Si O O Si Si Si O O O O O Si O Si O O Si O Si O O O O O O Si Si Si O Si O Si O O O O O Si Si Si O O O O O O O Hf O O Hf Hf O Hf O Hf O O Hf O O O Hf O O Hf O Hf O O Hf O O O O Hf O O O Hf Hf O O O Hf O Hf O Hf O O O Hf O Hf O Hf O O O Hf O O Hf O O Hf O Hf O O O Hf O O O O Sc Sc Mg O Sc O O Mg O O O O Mg Mg Mg O Mg O O O Sc O Sc Sc O", "tags": "011101101001001000001100111100000101100011010011010001100011010011011000122121121211212112122221111211222212211222212111211221121211122122112122111111111111111111111111111", "positions_angstrom": [[3.617, 1.126, 7.242], [1.615, 1.216, 10.571], [8.002, 0.44, 11.871], [8.522, 0.848, 10.368], [2.63, 7.328, 5.415], [3.599, 2.609, 13.69], [9.827, 5.229, 13.8], [6.095, 4.151, 5.652], [2.832, 4.022, 14.046], [1.507, 3.139, 6.038], [9.418, 0.23, 5.869], [1.919, 8.386, 9.746], [2.141, 4.634, 5.799], [0.182, 6.115, 5.861], [6.012, 2.974, 10.091], [10.441, 2.784, 5.706], [6.279, 2.517, 5.843], [1.749, 6.162, 6.191], [7.219, 9.412, 6.721], [8.988, 1.961, 7.792], [1.065, 2.306, 11.605], [8.982, 1.073, 13.034], [2.459, 2.173, 5.142], [8.832, 9.543, 6.822], [4.81, 2.244, 14.746], [4.264, 8.563, 10.86], [10.097, 7.475, 10.885], [9.448, 7.833, 16.229], [9.32, 8.074, 6.426], [2.61, 7.685, 8.511], [4.846, 8.746, 6.182], [6.202, 2.205, 7.442], [6.778, 5.261, 6.643], [0.405, 7.418, 12.285], [9.443, 6.507, 6.797], [0.45, 0.987, 9.48], [6.496, 1.101, 11.938], [1.699, 2.822, 7.633], [9.465, 6.393, 8.429], [7.808, 2.2, 5.391], [8.532, 7.023, 17.336], [6.092, 6.745, 10.714], [3.26, 8.761, 5.959], [10.297, 8.137, 13.594], [5.09, 1.649, 5.126], [9.194, 1.832, 6.167], [2.92, 1.656, 9.74], [2.647, 8.862, 11.086], [9.324, 9.931, 8.32], [8.775, 5.219, 10.79], [3.969, 6.852, 8.825], [2.619, 8.9, 7.436], [6.53, 4.688, 8.143], [2.118, 10.365, 11.382], [5.856, 2.563, 11.662], [3.077, 2.262, 8.269], [6.088, 8.315, 7.088], [6.265, 6.781, 6.598], [9.921, 6.074, 9.946], [0.735, 5.192, 10.021], [3.602, 1.123, 5.611], [8.295, 5.75, 13.644], [8.343, 5.433, 6.298], [1.749, 6.509, 7.799], [0.416, 5.82, 12.7], [4.332, 2.67, 12.213], [5.746, 3.326, 8.52], [9.414, 0.877, 9.0], [5.099, 7.546, 9.788], [5.972, 8.356, 8.721], [3.092, 10.142, 5.108], [4.138, 3.494, 8.369], [3.753, 0.032, 16.322], [0.15, 7.904, 21.643], [0.198, 9.655, 23.598], [1.28, 0.853, 17.928], [1.564, 9.654, 22.123], [4.85, 6.463, 18.416], [3.822, 1.351, 18.621], [6.813, 2.647, 22.141], [3.909, 5.189, 17.203], [5.402, 0.902, 21.653], [-0.079, 0.743, 16.376], [5.559, 6.43, 13.209], [9.405, 4.398, 23.233], [6.69, 6.118, 20.089], [8.257, 9.651, 23.663], [-0.028, 4.552, 19.397], [4.922, 5.623, 15.618], [7.924, 4.397, 21.855], [8.69, 10.375, 15.954], [6.813, 6.148, 22.141], [3.0, 9.652, 23.657], [8.259, 6.151, 23.663], [1.564, 2.653, 22.12], [6.424, 1.023, 17.722], [5.909, 7.867, 19.369], [6.816, 9.733, 19.994], [8.647, 4.011, 18.937], [6.816, 9.649, 22.137], [9.603, 9.493, 19.108], [9.623, 6.595, 18.516], [5.443, 2.647, 23.614], [5.398, 4.396, 21.655], [1.563, 6.154, 22.123], [2.679, 7.904, 21.839], [5.759, 3.625, 17.584], [7.928, 7.899, 21.85], [9.403, 7.9, 23.233], [5.587, 4.453, 19.55], [4.478, 9.346, 19.089], [5.399, 7.893, 21.654], [8.258, 2.647, 23.666], [9.405, 0.9, 23.232], [5.444, 6.145, 23.614], [2.978, 9.923, 14.587], [0.148, 4.402, 21.642], [4.706, 1.891, 16.674], [7.748, 9.406, 12.354], [2.234, 5.886, 16.433], [0.2, 2.653, 23.599], [5.484, 0.714, 19.558], [2.534, 1.342, 13.804], [4.146, 4.401, 23.235], [5.443, 9.649, 23.604], [1.03, 7.5, 15.85], [3.707, 4.235, 19.16], [2.682, 0.901, 21.837], [1.523, 9.723, 19.983], [4.146, 7.9, 23.235], [6.403, 2.592, 19.994], [9.844, 3.677, 13.303], [0.073, 0.748, 19.545], [2.678, 4.406, 21.839], [0.199, 6.151, 23.6], [0.425, 7.956, 19.407], [0.152, 0.907, 21.641], [4.148, 0.9, 23.234], [3.175, 3.219, 16.729], [1.01, 2.654, 20.01], [7.93, 0.9, 21.846], [7.733, 2.837, 17.617], [3.001, 2.652, 23.65], [3.001, 6.154, 23.654], [0.844, 3.947, 17.778], [1.548, 8.251, 17.725], [5.909, 8.42, 12.826], [6.711, 6.247, 14.987], [8.018, 10.03, 17.898], [1.19, 6.154, 20.009], [7.132, 5.477, 11.852], [7.405, 8.089, 17.961], [7.732, 5.817, 16.676], [0.241, 4.072, 11.44], [0.07, 5.537, 15.2], [2.664, 7.855, 14.76], [6.944, 8.193, 14.61], [1.988, 7.883, 12.194], [2.389, 2.795, 18.568], [8.118, 2.74, 13.852], [0.451, 1.897, 13.386], [1.002, 9.792, 15.48], [3.728, 6.052, 14.124], [6.814, 3.577, 12.516], [9.186, 1.355, 18.128], [0.425, 2.255, 15.315], [1.374, 4.009, 15.838], [4.461, 9.521, 13.437], [8.67, 9.082, 14.433], [2.816, 9.927, 18.146], [8.022, 2.897, 15.761]]}, "run_times": ["melt and quench of 2 cells with the learned potential PET-MAD, 64 runs (171 atoms): 2,186 to 6,576 s each on 4 vCPUs (AMD EPYC, Intel Xeon).", "r²SCAN relaxation, 127 runs (171 atoms): 106 to 808 s each on 16 vCPUs (AMD EPYC, Intel Xeon).", "HSE06 single point, 4 runs (171 atoms): 643 to 748 s each on 16 vCPUs (AMD EPYC)."]}